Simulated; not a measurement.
{"formula": "C17H13BrO2Se", "space_group": "P-1", "property": "relaxed structure and formation energy", "method": {"name": "r²SCAN+rVV10", "program": "dft", "known_error": "On molecular and organic crystals with hydrogen in our tests, none with a Hubbard U, it put 14 formation energies 0.1 eV per atom below their measured enthalpies, and made volumes 5% too small, on average. Its competing phases and elements may have used any of our builds. Put on one zero, their energies agreed within 0.13 meV per atom in nine of ten, but about one magnetic run in fifty ended in another state."}, "notes": ["The hull is built from a list of measured and predicted phases of these elements, in the same method. Most of those were relaxed by a learned potential and then loosely by DFT, which in a few left the potential's cell as it was.", "The formation energy leaves out zero-point energy, which matters with so much hydrogen.", "The cohesive energy is relative to free atoms, and not to free molecules.", "An organic compound can lie far above the hull and still keep, since its bonds change only over high barriers.", "The groups are judged by their atoms' distances, and leave out bonds to metals.", "A label such as C1 counts that element's sites, in the structure's order.", "Our list of phases has no other structure of this formula, so none was compared.", "In a crystal of molecules, the gap in r²SCAN+rVV10 was typically 35 to 45% narrower than by G₀W₀ in our tests."], "structure": {"cell": {"a": 4.88, "b": 11.208, "c": 13.772, "alpha": 108.5, "beta": 98.25, "gamma": 93.18}, "sites": [["C", "2i", -0.0017, 0.215, 0.482], ["C", "2i", 0.005, 0.8034, 0.7986], ["C", "2i", 0.042, 0.1782, 0.2997], ["C", "2i", 0.0655, 0.759, 0.609], ["C", "2i", 0.0681, 0.4507, 0.1935], ["C", "2i", 0.1166, 0.1285, 0.1202], ["C", "2i", 0.1665, 0.4703, 0.1099], ["C", "2i", 0.1732, 0.1216, 0.4882], ["C", "2i", 0.1819, 0.5254, 0.2947], ["C", "2i", 0.1992, 0.2365, 0.8333], ["C", "2i", 0.2253, 0.084, 0.3092], ["C", "2i", 0.2832, 0.0572, 0.4031], ["C", "2i", 0.2959, 0.0378, 0.131], ["C", "2i", 0.3489, 0.017, 0.2242], ["C", "2i", 0.3771, 0.5671, 0.1257], ["C", "2i", 0.3939, 0.6207, 0.3112], ["C", "2i", 0.4887, 0.6438, 0.2269], ["H", "2i", 0.0864, 0.7338, 0.4502], ["H", "2i", 0.054, 0.1513, 0.7987], ["H", "2i", 0.0698, 0.1461, 0.0468], ["H", "2i", 0.0744, 0.4099, 0.0321], ["H", "2i", 0.0859, 0.3159, 0.8687], ["H", "2i", 0.1083, 0.5101, 0.3609], ["H", "2i", 0.2159, 0.1027, 0.5609], ["H", "2i", 0.3607, 0.2241, 0.8921], ["H", "2i", 0.3861, 0.9831, 0.0656], ["H", "2i", 0.4167, 0.9836, 0.4053], ["H", "2i", 0.4418, 0.5859, 0.0596], ["H", "2i", 0.4882, 0.6789, 0.3894], ["H", "2i", 0.4846, 0.9472, 0.2349], ["O", "2i", 0.2765, 0.739, 0.9684], ["O", "2i", 0.3145, 0.2568, 0.7491], ["Se", "2i", 0.2437, 0.6822, 0.8399], ["Br", "2i", 0.3132, 0.6321, 0.6043]], "relaxed_in": "r²SCAN+rVV10", "before_relaxation": {"source": "a measured one from the Crystallography Open Database", "space_group": "P-1", "cell": {"a": 4.936, "b": 11.336, "c": 13.923, "alpha": 108.45, "beta": 98.95, "gamma": 93.2}, "sites": [["C", "2i", 0.0015, 0.2144, 0.4793], ["C", "2i", 0.0068, 0.8017, 0.799], ["C", "2i", 0.0413, 0.1789, 0.299], ["C", "2i", 0.0638, 0.7598, 0.6105], ["C", "2i", 0.066, 0.4499, 0.1936], ["C", "2i", 0.113, 0.1311, 0.1215], ["C", "2i", 0.1634, 0.4694, 0.1117], ["C", "2i", 0.1755, 0.1222, 0.4852], ["C", "2i", 0.1776, 0.5244, 0.2938], ["C", "2i", 0.2082, 0.2385, 0.8308], ["C", "2i", 0.2216, 0.0861, 0.3082], ["C", "2i", 0.2818, 0.0597, 0.4016], ["C", "2i", 0.2883, 0.0408, 0.1319], ["C", "2i", 0.341, 0.0194, 0.2232], ["C", "2i", 0.3702, 0.5657, 0.1278], ["C", "2i", 0.3863, 0.619, 0.3105], ["C", "2i", 0.4808, 0.6421, 0.2276], ["H", "2i", 0.065, 0.743, 0.463], ["H", "2i", 0.078, 0.165, 0.799], ["H", "2i", 0.081, 0.15, 0.063], ["H", "2i", 0.086, 0.419, 0.047], ["H", "2i", 0.113, 0.306, 0.861], ["H", "2i", 0.116, 0.516, 0.35], ["H", "2i", 0.217, 0.107, 0.549], ["H", "2i", 0.347, 0.225, 0.886], ["H", "2i", 0.372, 0.995, 0.078], ["H", "2i", 0.387, 0.991, 0.4], ["H", "2i", 0.425, 0.58, 0.073], ["H", "2i", 0.462, 0.666, 0.376], ["H", "2i", 0.464, 0.956, 0.236], ["O", "2i", 0.2815, 0.7379, 0.9667], ["O", "2i", 0.3238, 0.2578, 0.7474], ["Se", "2i", 0.2413, 0.6821, 0.8391], ["Br", "2i", 0.3086, 0.6345, 0.606]]}}, "values": {"formation_energy_eV_per_atom": -0.025, "energy_above_hull_meV_per_atom": 270, "cohesive_energy_eV_per_atom": 5.06, "band_gap_eV": 2.67, "gap_is_direct": false, "least_direct_gap_eV": 2.83, "density_g_per_cm3": 1.93, "volume_Å3_per_atom": 10.33, "magnetic_order": "none", "covalent_groups_of_non_metals_per_formula_unit": {"C17H13BrO2Se": 1}, "dimensions_of_bonding": 0, "is_polar": false, "nearest_neighbours_Å": {"C–H": 1.08, "C–O": 1.35, "C–C": 1.37, "O–Se": 1.66, "C–Br": 1.91}, "neighbours": {"C1, C6, C7, C8, C9, C12, C13, C14, C15 and C16": "1 H at 1.08 to 1.09 Å and 2 C at 1.37 to 1.41 Å (C–C–C 119 to 121°)", "C2 and C5": "2 C at 1.37 to 1.42 Å (121 to 122° apart) and 1 Se at 1.96 to 2.00 Å", "C3 and C11": "3 C at 1.41 to 1.45 Å", "C4": "2 C at 1.37 and 1.42 Å (123° apart) and 1 Br at 1.91 Å", "C10": "3 H at 1.09 Å and 1 O at 1.43 Å", "C17": "1 O at 1.35 Å and 2 C at 1.40 Å", "H1, H2, H3, H4, H5, H6, H7, H8, H9, H10, H11, H12 and H13": "1 C at 1.08 to 1.09 Å", "O1": "1 Se at 1.66 Å", "O2": "2 C at 1.35 and 1.43 Å (117° apart)", "Se": "1 O at 1.66 Å and 2 C at 1.96 and 2.00 Å", "Br": "1 C at 1.91 Å"}, "lowest_mixture_of_other_formulas": [{"formula": "C", "share_of_atoms": 0.441}, {"formula": "CH4", "space_group": "I-43m", "share_of_atoms": 0.294, "formation_energy_eV_per_atom": -0.258, "structure_is_from": "the Materials Project"}, {"formula": "(H3O)Br·2H2O", "space_group": "Cc", "share_of_atoms": 0.162, "formation_energy_eV_per_atom": -0.978, "structure_is_from": "the Materials Project"}, {"formula": "(H3O)Br", "space_group": "R3m", "share_of_atoms": 0.073, "formation_energy_eV_per_atom": -0.827, "structure_is_from": "the Materials Project"}, {"formula": "Se", "share_of_atoms": 0.029}], "energy_above_that_mixture_meV_per_atom": 270}, "measured": ["Measured at 103 K: a = 4.936 Å, b = 11.336 Å, c = 13.923 Å, α = 108.45°, β = 98.95° and γ = 93.20° (Journal of Organic Chemistry, 2006; COD 4021819). The relaxed volume is 3.1% smaller. In the measured cell, the relaxed fractional coordinates put every atom but H within 0.07 Å of its measured place, and every H within 0.25 Å. A measured place of H is often rough, above all where it was found with X-rays, which hardly see H and put it too near the atom that it is bonded to."], "notes_on_the_results": {"notes": ["DFT reaches this structure both by itself and after a learned potential has taken the relaxation's first steps. No distortion of lower symmetry was looked for, except any that an order of spins or orbitals brings, so the crystal may be unstable against one.", "The strongest bonds, judged by their lengths, form separate C₁₇H₁₃O₂SeBr groups, and the shortest contact between those is H–H at 2.15 Å. Between atoms other than H it is C–C at 3.26 Å.", "The formation energy is relative to graphite, H₂ molecules, O₂ molecules, trigonal Se and solid Br₂.", "No moments survive from a start with parallel spins.", "The band gap is indirect, from the zone-boundary point k = (0.5, 0.5, −0.5) to the zone-boundary point k = (0, 0.5, −0.5). The least direct gap lies at the zone-boundary point k = (0, 0.5, −0.5). Here k is in the reciprocal axes of the conventional cell."]}, "run_times": {"relaxation_and_ground_state": ["The learned potential PET-MAD, first guess at the structure, which DFT may not use (68 atoms): 40 s on 4 vCPUs (Intel Xeon).", "r²SCAN+rVV10 single point, 2 runs (68 atoms, 16 k-points, spin-polarised): 20 to 48 s each on 16 vCPUs (Intel Xeon).", "r²SCAN+rVV10 relaxation, 5 runs (68 atoms): from 12 s (16 k-points, 2 steps) to 47 s (16 k-points, 14 steps) on 16 vCPUs, summing to 2.6 min.", "r²SCAN+rVV10 single point with band energies, 3 runs (68 atoms, 16 k-points): from 16 s (bands at 15 k-points) to 46 s (bands at 96 k-points) on 16 vCPUs, summing to 1.8 min.", "Together these used 91 vCPU-minutes."]}}